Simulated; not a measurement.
{"formula": "LaSn3", "space_group": "Pm-3m", "property": "electric field gradients and quadrupole couplings", "method": {"name": "r²SCAN", "program": "dft", "known_error": "In our tests on 74 crystals, 83 quadrupole couplings of various elements lay typically 10% from the measured ones, and within 25% four times in five, though small ones can be far off."}, "notes": ["The gradients are for atoms at rest. Vzz is the tensor's principal value of largest size.", "Spin–orbit coupling is left out, which can move the gradients at and beside Sn. In our tests it moved some heavy elements' by next to nothing, and Bi's in Bi₂Se₃ by over half.", "The remaining notes are on the crystal's structure and ground state.", "r²SCAN puts grey tin, the reference for Sn, about 0.1 eV per atom too far below white tin, the metal (against the real difference in Mehl et al., arXiv:2010.07168). So a metal's formation energy can be about 0.1 eV too high for each Sn atom, as our fit to measured intermetallics also finds, with a wide scatter. That changes its energy above the hull only where elemental Sn is a competing phase."], "values": {"sites": {"La": {"Vzz_1e21_V_per_m2": 0.0}, "Sn": {"Vzz_1e21_V_per_m2": 17.2, "asymmetry": 0.0, "Vzz_axis": "along ⟨100⟩"}}}, "structure": {"cell": {"a": 4.801}, "sites": [["La", "1a", 0, 0, 0], ["Sn", "3c", 0, 0.5, 0.5]], "relaxed_in": "r²SCAN", "starting_structure": "a measured one from the Crystallography Open Database"}, "ground_state": {"method": "r²SCAN", "program": "dft", "energy_above_hull_meV_per_atom": 3, "magnetic_order": "none"}, "notes_on_the_results": {"notes": ["By Löwdin's projections, Sn's p orbital along the axis of Vzz holds 0.71 electrons, and the two across it 0.89 each on average. These counts move charge from anions to cations, so they compare only between sites with like neighbours, and to about 0.03 electron. So small an imbalance says little about the gradient."]}, "run_times": {"this_property": ["r²SCAN single point with electric field gradients, 2 runs (4 atoms): 10 s (3,456 k-points) and 18 s (9,826 k-points) on 4 vCPUs (AMD EPYC).", "r²SCAN single point (4 atoms, 2,048 k-points): 6 s on 4 vCPUs (AMD EPYC).", "Together these used 2.3 vCPU-minutes."]}}